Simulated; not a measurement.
{"formula": "Zn0.875Mg0.125GeAs2", "space_group": "I-42d", "property": "random alloy", "of": {"alloy": "Zn1-xMgxGeAs2", "x": 0.125}, "method": {"name": "r²SCAN on a special quasirandom cell of 96 atoms, at 0 K and without the entropy of mixing; the gap is HSE06's without spin–orbit coupling, self-consistent on one k-point, plus what a dense mesh adds in the end members, and with degenerate band edges averaged", "program": "The DFT code, and icet 4.0 for the arrangement", "known_error": "In our tests on 14 alloys of tetrahedral semiconductors, the gap (with spin–orbit coupling, where that was calculated) was on average 0.2 eV narrower than the measured one (mostly at low temperature); and six alloys' interaction parameters lay on average 0.03 eV from those fitted to phase diagrams, usually above."}, "notes": ["The gap with spin–orbit coupling is HSE06's, less the 0.07 eV that the coupling takes from the end members' gaps in r²SCAN, in proportion.", "In our tests two codes' mixing energies differed by up to 1.3 meV per atom, which here would be 0.05 eV in the interaction parameter.", "The cell holds only 3 Mg atoms, so it is a rough stand-in for a random alloy, above all for the bowing.", "The distances are means over each shared site's 4 nearest atoms.", "The formation energy is relative to hcp Zn, hcp Mg, diamond Ge and black As (not its usual form).", "Coordinates of k are in the reciprocal axes of the conventional cell."], "structure": {"cell": {"a": 5.703, "c": 11.213}, "sites": [[{"Zn": 0.875, "Mg": 0.125}, "4a", 0, 0, 0], ["Ge", "4b", 0, 0, 0.5], ["As", "8d", 0.254, 0.25, 0.125]], "relaxed_in": "r²SCAN", "starting_structure": "one between the relaxed ZnGeAs2 and MgGeAs2, both begun in the structure of ZnGeAs2, which is a measured one from the Crystallography Open Database"}, "values": {"band_gap_eV": 1.05, "band_gap_with_spin_orbit_eV": 0.98, "gap_type": "direct", "valence_top_at": "Γ", "conduction_bottom_at": "Γ", "gaps_to_the_conduction_edge_at_other_points_eV": {"zone-boundary point k = (0.5, 0.5, 0)": 1.37}, "bowing_at_this_x_eV": 0.43, "end_members_gaps_in_this_structure_eV": {"ZnGeAs2": 1.04, "MgGeAs2": 1.51}, "mixing_energy_meV_per_atom": 3.7, "interaction_parameter_eV_per_shared_site": 0.137, "formation_energy_eV_per_atom": -0.241, "density_g_per_cm3": 5.15, "volume_Å3_per_atom": 22.8, "volume_above_vegards_law_percent": 0.0, "mean_nearest_neighbour_distances_Å": {"Zn–As": 2.46, "Mg–As": 2.56}}, "ground_state": {"method": "r²SCAN", "program": "dft", "energy_above_hull_meV_per_atom": 4}, "notes_on_the_results": {"notes": ["The structure is the supercell's average, in ZnGeAs2's symmetry, and the atoms lie up to 0.14 Å from its sites. A learned potential took the relaxation's first steps, and DFT finished it."]}, "run_times": {"this_property": ["r²SCAN single point, 3 runs (8 atoms): from 9 s (75 k-points, spin-polarised) to 9 s (200 k-points) on 4 vCPUs (AMD EPYC), summing to 27 s.", "r²SCAN relaxation (8 atoms, 5×5×5 k-mesh, 5 steps): 12 s on 4 vCPUs (AMD EPYC).", "r²SCAN single point with band energies, 2 runs (8 atoms, 147 k-points): 9 s (bands at 13 k-points) and 14 s (bands at 70 k-points) on 4 vCPUs (AMD EPYC).", "The learned potential PET-MAD, first guess at the structure, which DFT may not use (8 atoms): 11 s on 4 vCPUs (AMD EPYC).", "r²SCAN single point, 4 runs (8 atoms): from 12 s (200 k-points) to 14 s (96 k-points) on 4 vCPUs (AMD EPYC), summing to 52 s.", "r²SCAN relaxation (8 atoms, 75 k-points, 5 steps): 14 s on 4 vCPUs (AMD EPYC).", "r²SCAN relaxation (96 atoms, 2×2×2 k-mesh, 4 steps): 2.1 min on 16 vCPUs (AMD EPYC).", "r²SCAN single point with band energies, 4 runs (8 atoms): from 10 s (12 k-points, bands at 5 k-points) to 15 s (75 k-points, bands at 49 k-points) on 4 vCPUs (AMD EPYC), summing to 46 s.", "r²SCAN single point with band energies (96 atoms, 1 k-point, bands at 3 k-points): 25 s on 16 vCPUs (AMD EPYC).", "The learned potential PET-MAD, relaxations of the shaken end members, with the choice of their supercell (96 atoms): 78 s on 4 vCPUs (AMD EPYC).", "HSE06 single point with band energies, 4 runs (8 atoms, bands at 5 k-points): from 20 s (12 k-points) to 27 s (75 k-points) on 16 vCPUs (AMD EPYC), summing to 93 s.", "icet and the learned potential PET-MAD, search for a special quasirandom structure, and its relaxation to start DFT from (96 atoms): 48 s on 4 vCPUs (AMD EPYC).", "r²SCAN+SOC single point with band energies, 2 runs (8 atoms, 12 k-points, bands at 5 k-points): 23 s each on 4 vCPUs (AMD EPYC).", "HSE06 single point with unfolded bands (96 atoms, 1 k-point, bands at 2 k-points): 23 min on 32 vCPUs (AMD EPYC).", "Together these used 14 vCPU-hours.", "Its runs, timed or not, include those on its pure end members."]}}